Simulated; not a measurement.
{"formula": "MgHfN2", "space_group": "R-3m", "property": "surface energy and band edges", "of": {"face": "(2 1 -3 4)", "termination": "MgHfN2, with MgHfN2 at 1.01 Å beneath it as cut"}, "method": {"name": "r²SCAN on a slab, with HSE06 for the band edges that are marked so", "program": "dft", "known_error": "In our tests on ten faces, ionisation energies were on average 0.4 eV off in HSE06 and 0.8 in r²SCAN, and up to 1.1 and 1.7 too low (MgO), and seven faces' affinities 0.3 and 0.4 eV off on average, and up to 0.9 and 1.2; the surface energy is untested."}, "notes": ["The cut breaks 13.4 Hf–N (2.20 Å) and 13.4 Mg–N (2.28 Å) bonds per nm², for the two new faces together.", "The slab is bare and stoichiometric. A learned potential (PET-OMat) chose its cut and starting positions, from which r²SCAN relaxed it, with its middle held. A reconstruction may have been missed.", "The values leave out spin–orbit coupling.", "The remaining notes are on the crystal's structure and ground state.", "The gap in r²SCAN is typically 20 to 30% too narrow, by our tests."], "structure": {"cell": {"a": 3.182, "c": 15.351}, "sites": [["Mg", "3a", 0, 0, 0], ["Hf", "3b", 0, 0, 0.5], ["N", "6c", 0, 0, 0.2456]], "relaxed_in": "r²SCAN", "starting_structure": "a calculated one from the Alexandria database", "slab": {"atoms": 64, "thickness_A": 16.1, "surface_cell": {"a": 5.44, "b": 8.42, "gamma": 77.2}}}, "values": {"surface_energy_J_per_m2": 2.08, "ionisation_energy_eV": 4.4, "electron_affinity_eV": 2.82, "ionisation_energy_hse06_eV": 4.76, "electron_affinity_hse06_eV": 2.58, "gap_at_face_eV": 1.58, "tensile_surface_stress_averaged_over_directions_N_per_m": 0.7, "outer_atoms_move_out_from_slab_middle_A": {"N": -0.04, "Hf": -0.1, "Mg": -0.16}}, "ground_state": {"method": "r²SCAN", "program": "dft", "energy_above_hull_meV_per_atom": 13, "magnetic_order": "none"}, "notes_on_the_results": {"notes": ["The remaining notes are on the crystal's structure and ground state.", "The crystal lies 13 meV per atom above another structure of this formula, one built by analogy with a form of MgZrN₂, in space group I4_1/amd."]}, "run_times": {"this_property": ["The learned potential PET-OMat, first guess at the structure, which DFT may not use (4 atoms): 10 s on 4 vCPUs (AMD EPYC).", "The learned potential PET-OMat, screening and relaxations of candidate slabs, 3 runs (at most 128 atoms): from 33 s (1 face) to 95 s (13 faces) on 16 vCPUs (AMD EPYC), summing to 2.8 min.", "r²SCAN relaxation in a fixed cell, 6 runs (cell with vacuum): from 12 s (28 atoms, 18 k-points, 4 steps) to 37 s (80 atoms, 6 k-points, 5 steps) on 16 vCPUs (AMD EPYC), summing to 2.1 min.", "r²SCAN single point, 5 runs: from 8 s (4 atoms, 308 k-points) to 29 s (28 atoms, 28 k-points, cell with vacuum) on 4 vCPUs (AMD EPYC), summing to 72 s.", "r²SCAN single point, 7 runs (cell with vacuum): from 10 s (44 atoms, 6 k-points) to 49 s (80 atoms, 12 k-points) on 16 vCPUs (AMD EPYC), summing to 2.8 min.", "r²SCAN single point with band energies, 3 runs (cell with vacuum): from 33 s (40 atoms, 28 k-points, bands at 28 k-points) to 3.9 min (80 atoms, 12 k-points, bands at 20 k-points) on 16 vCPUs, summing to 5.5 min.", "r²SCAN single point with band energies (4 atoms, 196 k-points, bands at 1 k-point): 5 s on 4 vCPUs (AMD EPYC).", "HSE06 single point with band energies (4 atoms, 196 k-points, bands at 2 k-points): 7 s on 16 vCPUs (AMD EPYC).", "HSE06 single point, 3 runs (cell with vacuum): from 27 s (28 atoms, 8 k-points) to 78 s (44 atoms, 6 k-points) on 16 vCPUs (AMD EPYC), summing to 2.8 min.", "Together these used 4.4 vCPU-hours.", "These runs were for 3 cuts of its faces together."]}}